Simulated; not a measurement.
{"formula": "VSb3Se8", "space_group": "R-3m", "property": "magnetic moments under pressure", "method": {"name": "r²SCAN+rVV10, from cells of slightly less and more volume with the shape and atoms relaxed, at 0 K", "program": "dft", "known_error": "In our tests of r²SCAN on three strongly magnetic metals, the net moment's fall with pressure was within 12% of the measured one in two of them, but three times too small in YFe₂, and in 29 crystals whose d ln m/d ln V was 1 or more, another meta-GGA found no magnetic order in half, and typically differed by a factor of two in the rest."}, "notes": ["Its molecules, chains or layers are only weakly bound to one another, so the modulus, and any slope per GPa, is rough.", "The values leave out spin–orbit coupling.", "The remaining notes are on the crystal's structure and ground state.", "Without a U, r²SCAN+rVV10 can turn an insulating sulfide or selenide with moments into a metal, as r²SCAN did GaV₄S₈ in our tests, though most such metals had no gap in HSE06 either.", "r²SCAN+rVV10 can give a metal moments that are too large, or that the real one lacks, and can choose the wrong order."], "values": {"log_moment_slope_with_log_volume": 0.12, "hydrostatic_bulk_modulus_GPa": 26.4}, "structure": {"cell": {"a": 7.594, "c": 18.544}, "sites": [["V", "3a", 0, 0, 0], ["Sb", "9e", 0.5, 0, 0], ["Se", "6c", 0, 0, 0.2431], ["Se", "18h", 0.1565, 0.8435, 0.0812]], "relaxed_in": "r²SCAN+rVV10", "starting_structure": "a calculated one from the Alexandria database"}, "ground_state": {"method": "r²SCAN+rVV10", "program": "dft", "energy_above_hull_meV_per_atom": 8, "magnetic_order": "ferromagnetic"}, "notes_on_the_results": {"notes": ["With 2% less and more volume (steps of 0.02 in ln V), and the shape and atoms relaxed, in the same magnetic order, the pressure changes by +0.60 and −0.46 GPa, which is a bulk modulus of 26.4 GPa. Each 1% of volume changes a by 0.11% and c by 0.77%.", "The integral of the spin density's size, which is 0.24 μB per atom, changes by −0.30% when squeezed and by +0.19% when stretched, so d ln m/d ln V is 0.12. The net moment changes by −0.005 and +0.002 μB per formula unit."]}, "run_times": {"this_property": ["r²SCAN+rVV10 relaxation in a fixed cell, 5 runs (12 atoms, 7×7×7 k-mesh, spin-polarised): from 30 s (1 step) to 45 s (4 steps) on 16 vCPUs (AMD EPYC), summing to 3.1 min."]}}